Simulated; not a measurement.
{"formula": "K3Y2RhO6", "space_group": "C2/m", "property": "effective masses", "method": {"name": "r²SCAN without spin–orbit coupling or phonons, as the bare bands' conductivity masses, averaged over each edge's carriers at 300 K", "program": "The DFT code and BoltzTraP2 26.3.1"}, "notes": ["A carrier's mass is the harmonic mean over directions.", "The distance to the next band is the least at one k-point, among the states within 0.1 eV of the edge.", "Coordinates of k are in the reciprocal axes of the conventional cell.", "The remaining notes are on the crystal's structure and ground state.", "In our tests on compounds of Rh, Ir, Pd, Pt or Au with oxygen or a halogen, the gap in r²SCAN was typically 30 to 50% narrower than HSE06's, which may itself be too wide."], "caution": "Some of these results are doubtful; see the notes after them.", "structure": {"cell": {"a": 5.771, "b": 9.985, "c": 6.436, "beta": 107.24}, "sites": [["K", "2a", 0, 0, 0], ["K", "4g", 0, 0.3386, 0], ["Y", "4h", 0, 0.167, 0.5], ["Rh", "2d", 0, 0.5, 0.5], ["O", "4i", 0.2439, 0, 0.6856], ["O", "8j", 0.2208, 0.3413, 0.6869]], "relaxed_in": "r²SCAN", "starting_structure": "a calculated one from the Alexandria database"}, "values": {"electron_mass_mₑ": 5.1, "electron_masses_by_direction_mₑ": {"at 8° from [10−1]": 2.6, "along b": 9.7, "along [101]": 10}, "electron_density_of_states_mass_mₑ": 8.8, "effective_density_of_conduction_states_at_300_K_per_cm3": 6.5e+20, "conduction_bottom_at": "near k = (0.54, 0, −0.46)", "distance_to_the_next_conduction_band_eV": 0.0, "hole_mass_mₑ": 9.4, "hole_masses_by_direction_mₑ": {"at 4° from the normal to the bc plane": 8.3, "along b": 9.4, "at 4° from c": 11}, "hole_density_of_states_mass_mₑ": 13, "effective_density_of_valence_states_at_300_K_per_cm3": 1.2e+21, "valence_top_at": "zone-boundary point k = (0, 1, 0)", "distance_to_the_next_valence_band_eV": 0.01}, "ground_state": {"method": "r²SCAN", "program": "dft", "energy_above_hull_meV_per_atom": 60, "magnetic_order": "none"}, "notes_on_the_results": {"notes": ["The gap of these bands, 2.22 eV, is well under HSE06's with spin–orbit coupling, 3.72, but HSE06 can overstate the gaps of such compounds, so either may be the nearer."], "on_the_method": {"known_error": "We have no test on bands as narrow as its electrons' and holes', whose masses depend strongly on the functional, and whose real carriers often hop as small polarons."}}, "run_times": {"this_property": ["r²SCAN single point with band energies, 2 runs (12 atoms, 60 k-points): 10 s (bands at 1 k-point) and 19 s (bands at 88 k-points) on 4 vCPUs (Intel Xeon).", "r²SCAN single point with band energies, 4 runs (12 atoms, 60 k-points): from 13 s (bands at 201 k-points) to 32 s (bands at 320 k-points) on 16 vCPUs (Intel Xeon), summing to 80 s.", "BoltzTraP2, band interpolation and Boltzmann transport (12 atoms, 5 bands, 540 irreducible k-points): 10 s on 4 vCPUs (Intel Xeon).", "Together these used 24 vCPU-minutes."]}}